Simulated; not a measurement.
{"formula": "CsGd2CuSe3S", "space_group": "Cmcm", "property": "magnetic ordering temperature, exchange couplings and magnons", "method": {"name": "r²SCAN+rVV10 fit to collinear orders' energies, with a classical Monte Carlo", "program": "The DFT code and UppASD 6.0.2", "known_error": "Our tests had too few crystals with such spins to give its error."}, "notes": ["The couplings are from the energies of collinear orders, with the relaxed crystal held. 17 runs were made, in cells of up to 32 atoms. The k-meshes have 12 to 24 points.", "The magnons are from linear spin-wave theory without anisotropy.", "The Curie–Weiss temperature is much rougher than an ordering temperature, and can have the wrong sign where couplings compete.", "A coupling's neighbours are the number of such pairs that an atom of its first site has, on average.", "With the same couplings, quantum spins S would have mean-field and Curie–Weiss temperatures (S + 1)/S times as large as these classical ones.", "The model leaves out the spins' dipolar energy, which matters where they order at a few kelvin.", "The remaining notes are on the crystal's structure and ground state.", "The gap in r²SCAN+rVV10 is typically 20 to 30% too narrow, by our tests.", "r²SCAN+rVV10 can choose the wrong magnetic order, or give one to a crystal that really has none."], "caution": "Some of these results are doubtful; see the notes after them.", "values": {"neel_temperature_K": 10, "mean_field_temperature_K": 15, "curie_weiss_temperature_K": -19, "model_keeps_the_order": true, "magnon_bandwidth_meV": 1.3, "fastest_magnon_speed_km_per_s": 0.63, "slowest_magnon_speed_km_per_s": 0.36, "mean_spins_with_what_they_induce_μB": {"Gd": 7.0}, "chief_couplings": [{"pair": "Gd–Gd", "distance_Å": 4.11, "neighbours": 2, "spins": "parallel", "J_meV": -0.14}, {"pair": "Gd–Gd", "distance_Å": 4.32, "neighbours": 1, "spins": "opposed", "J_meV": -0.39}, {"pair": "Gd–Gd", "distance_Å": 4.35, "neighbours": 2, "spins": "opposed", "J_meV": -0.96}, {"pair": "Gd–Gd", "distance_Å": 5.27, "neighbours": 1, "spins": "opposed", "J_meV": -0.53}, {"pair": "Gd–Gd", "distance_Å": 5.97, "neighbours": 2, "spins": "opposed", "J_meV": -0.75}, {"pair": "Gd–Gd", "distance_Å": 6.69, "neighbours": 2, "spins": "opposed", "J_meV": -0.05}, {"pair": "Gd–Gd", "distance_Å": 7.53, "neighbours": 4, "spins": "parallel", "J_meV": 0.01}, {"pair": "Gd–Gd", "distance_Å": 8.15, "neighbours": 4, "spins": "parallel", "J_meV": -0.06}]}, "structure": {"cell": {"a": 4.115, "b": 14.482, "c": 14.273}, "sites": [["Cs", "4c", 0, 0.0982, 0.25], ["Gd", "8f", 0, 0.3655, 0.0654], ["Cu", "4c", 0, 0.8352, 0.25], ["Se", "4a", 0, 0, 0], ["Se", "8f", 0, 0.2622, 0.6096], ["S", "4c", 0, 0.414, 0.25]], "relaxed_in": "r²SCAN+rVV10", "starting_structure": "a calculated one from the Open Quantum Materials Database"}, "ground_state": {"method": "r²SCAN+rVV10", "program": "dft", "energy_above_hull_meV_per_atom": 0, "magnetic_order": "antiferromagnetic"}, "notes_on_the_results": {"notes": ["They are fitted to E = −Σ J e·e over pairs of unit vectors, so a positive J favours parallel spins. There are 9 couplings, out to 8.1 Å, which take in those of longer bonds. Of the couplings, 1 is too small to tell from none, and taken as none. The fit has no separate term for one bond within that reach, at 7.26 Å, so its coupling is either missing or taken in by others. The model lacks a coupling between spins two steps apart along a row of neighbours, at 8.2 Å, which no order in a merely doubled cell can show. The fit misses the energies by 0.01 meV per spin, where those energies span 4.4 meV per spin.", "All of one atom's couplings add up to: Gd +3.95 meV. In such a sum each counts as positive where it favours this order. In the model, parallel spins lie 4.4 meV per spin above this order, with the structure held.", "In the model this order is stable against every small turn, so no spiral, canting or other order lies lower. But the coupling that the model lacks, two steps along a row, can turn such an order into a spiral, and usually lowers the ordering temperature. So a spiral isn't ruled out for the crystal."]}, "run_times": {"this_property": ["r²SCAN+rVV10 single point, 4 runs (16 atoms, 24 k-points, spin-polarised): 48 to 63 s each on 4 vCPUs (Intel Xeon), summing to 3.7 min.", "r²SCAN+rVV10 single point, 13 runs (32 atoms, spin-polarised): from 12 s (24 k-points) to 42 s (12 k-points) on 16 vCPUs, summing to 6.3 min.", "UppASD, classical Heisenberg Monte Carlo temperature scan with the model's ground state and spin waves (4 spins and 36 couplings per cell, supercells of some thousands of spins): 19 s on 16 vCPUs (Intel Xeon).", "Together these used 2.0 vCPU-hours."]}}